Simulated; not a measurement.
{"formula": "Sc2MoC3", "space_group": "Pbam", "property": "band gap", "method": {"name": "HSE06, without phonons or spin–orbit coupling", "program": "dft", "known_error": "In our tests HSE06 closed several narrow gaps, of up to 0.3 eV, and an optical one of 0.75 eV. A zero can also be false where the real crystal has a lower symmetry."}, "values": {"band_gap_eV": 0.0}, "structure": {"cell": {"a": 5.921, "b": 14.516, "c": 3.343}, "sites": [["Sc", "2a", 0, 0, 0], ["Sc", "2d", 0, 0.5, 0.5], ["Sc", "4g", 0.1279, 0.3179, 0], ["Mo", "4h", 0.1945, 0.1532, 0.5], ["C", "4g", 0.1732, 0.5881, 0], ["C", "4h", 0.1204, 0.7803, 0.5], ["C", "4h", 0.1496, 0.8843, 0.5]], "relaxed_in": "r²SCAN", "starting_structure": "a guess, made by putting other elements into another crystal's structure, and relaxing or resizing it with learned potentials"}, "ground_state": {"method": "r²SCAN", "program": "dft", "energy_above_hull_meV_per_atom": 60, "band_gap_eV": 0.0, "magnetic_order": "none"}, "run_times": {"this_property": ["HSE06 single point with band energies (24 atoms, 64 k-points, bands at 7 k-points): 90 s on 16 vCPUs (Intel Xeon)."]}}